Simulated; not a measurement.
{"formula": "C14H13N5O5S", "space_group": "P-1", "property": "relaxed structure and formation energy", "method": {"name": "r²SCAN+rVV10", "program": "dft", "known_error": "On molecular and organic crystals with hydrogen in our tests, none with a Hubbard U, it put 14 formation energies 0.1 eV per atom below their measured enthalpies, and made volumes 5% too small, on average. Its competing phases and elements may have used any of our builds. Put on one zero, their energies agreed within 0.13 meV per atom in nine of ten, but about one magnetic run in fifty ended in another state."}, "notes": ["The hull is built from a list of measured and predicted phases of these elements, in the same method. Most of those were relaxed by a learned potential and then loosely by DFT, which in a few left the potential's cell as it was.", "The formation energy leaves out zero-point energy, which matters with so much hydrogen, and in our tests those of compounds rich in N–H bonds lay 0.06 to 0.19 eV per atom below their measured enthalpies.", "The cohesive energy is relative to free atoms, and not to free molecules.", "An organic compound can lie far above the hull and still keep, since its bonds change only over high barriers.", "The groups are judged by their atoms' distances, and leave out bonds to metals.", "A label such as C1 counts that element's sites, in the structure's order.", "The formation energy is relative to graphite, H₂ molecules, O₂ molecules, N₂ molecules and orthorhombic S₈.", "Our list of phases has no other structure of this formula, so none was compared.", "In a crystal of molecules, the gap in r²SCAN+rVV10 was typically 35 to 45% narrower than by G₀W₀ in our tests."], "structure": {"cell": {"a": 8.706, "b": 8.635, "c": 11.342, "alpha": 76.56, "beta": 71.03, "gamma": 63.38}, "sites": [["C", "2i", 0.0148, 0.0267, 0.2386], ["C", "2i", 0.0315, 0.277, 0.4757], ["C", "2i", 0.0366, 0.6666, 0.0924], ["C", "2i", 0.043, 0.0754, 0.6597], ["C", "2i", 0.0593, 0.819, 0.4233], ["C", "2i", 0.1829, 0.0214, 0.2228], ["C", "2i", 0.2263, 0.8137, 0.407], ["C", "2i", 0.2651, 0.5808, 0.1684], ["C", "2i", 0.2802, 0.6885, 0.0583], ["C", "2i", 0.2865, 0.9176, 0.3063], ["C", "2i", 0.3196, 0.51, 0.755], ["C", "2i", 0.3917, 0.5117, 0.2398], ["C", "2i", 0.433, 0.8548, 0.8984], ["C", "2i", 0.4466, 0.3298, 0.9266], ["H", "2i", 0.0635, 0.8935, 0.8279], ["H", "2i", 0.0513, 0.5012, 0.2644], ["H", "2i", 0.0895, 0.3191, 0.9161], ["H", "2i", 0.1926, 0.5556, 0.8242], ["H", "2i", 0.2325, 0.1005, 0.1441], ["H", "2i", 0.2793, 0.2928, 0.4316], ["H", "2i", 0.3065, 0.7313, 0.4714], ["H", "2i", 0.3317, 0.8719, 0.8549], ["H", "2i", 0.3281, 0.4087, 0.708], ["H", "2i", 0.3337, 0.6172, 0.6867], ["H", "2i", 0.4161, 0.9164, 0.2933], ["H", "2i", 0.4093, 0.9805, 0.9221], ["H", "2i", 0.4363, 0.1986, 0.1659], ["O", "2i", 0.0339, 0.6143, 0.6047], ["O", "2i", 0.2868, 0.1613, 0.6911], ["O", "2i", 0.3203, 0.2874, 0.9656], ["O", "2i", 0.3851, 0.9159, 0.571], ["O", "2i", 0.3834, 0.4226, 0.3421], ["N", "2i", 0.1057, 0.5697, 0.1887], ["N", "2i", 0.1392, 0.7418, 0.0104], ["N", "2i", 0.2007, 0.2267, 0.4852], ["N", "2i", 0.4221, 0.7333, 0.0107], ["N", "2i", 0.4624, 0.4434, 0.8183], ["S", "2i", 0.2534, 0.0829, 0.6084]], "relaxed_in": "r²SCAN+rVV10", "before_relaxation": {"source": "a measured one from the Crystallography Open Database", "space_group": "P-1", "cell": {"a": 8.764, "b": 8.764, "c": 11.548, "alpha": 75.95, "beta": 71.82, "gamma": 64.11}, "sites": [["C", "2i", 0.0162, 0.0222, 0.2376], ["C", "2i", 0.0323, 0.2724, 0.4757], ["C", "2i", 0.0348, 0.6614, 0.0908], ["C", "2i", 0.0415, 0.0775, 0.6609], ["C", "2i", 0.0588, 0.8212, 0.4225], ["C", "2i", 0.1824, 0.0177, 0.2222], ["C", "2i", 0.2241, 0.8162, 0.4066], ["C", "2i", 0.2599, 0.5789, 0.1672], ["C", "2i", 0.2732, 0.6866, 0.06], ["C", "2i", 0.2843, 0.9178, 0.3057], ["C", "2i", 0.3293, 0.5071, 0.7533], ["C", "2i", 0.3861, 0.5099, 0.2384], ["C", "2i", 0.4184, 0.8604, 0.9041], ["C", "2i", 0.456, 0.3282, 0.9245], ["H", "2i", 0.054, 0.9095, 0.819], ["H", "2i", 0.057, 0.506, 0.2481], ["H", "2i", 0.074, 0.3265, 0.9186], ["H", "2i", 0.2171, 0.5573, 0.8109], ["H", "2i", 0.2269, 0.0842, 0.1534], ["H", "2i", 0.264, 0.281, 0.4436], ["H", "2i", 0.2945, 0.7458, 0.4626], ["H", "2i", 0.3142, 0.8955, 0.8732], ["H", "2i", 0.3302, 0.4129, 0.721], ["H", "2i", 0.3461, 0.5945, 0.6852], ["H", "2i", 0.3961, 0.9187, 0.294], ["H", "2i", 0.4217, 0.9605, 0.9253], ["H", "2i", 0.477, 0.1907, 0.1595], ["O", "2i", 0.0294, 0.6258, 0.6064], ["O", "2i", 0.2823, 0.1649, 0.6905], ["O", "2i", 0.3312, 0.2864, 0.9617], ["O", "2i", 0.3776, 0.9234, 0.5782], ["O", "2i", 0.3799, 0.4191, 0.3381], ["N", "2i", 0.1036, 0.5647, 0.1857], ["N", "2i", 0.134, 0.7392, 0.0107], ["N", "2i", 0.1989, 0.2242, 0.4883], ["N", "2i", 0.413, 0.7344, 0.0138], ["N", "2i", 0.4714, 0.4416, 0.8172], ["S", "2i", 0.2492, 0.0862, 0.6112]]}}, "values": {"formation_energy_eV_per_atom": -0.29, "energy_above_hull_meV_per_atom": 210, "cohesive_energy_eV_per_atom": 5.02, "band_gap_eV": 2.56, "gap_is_direct": false, "least_direct_gap_eV": 2.61, "density_g_per_cm3": 1.68, "volume_Å3_per_atom": 9.44, "magnetic_order": "none", "covalent_groups_of_non_metals_per_formula_unit": {"C7H5NO3S": 1, "C7H8N4O2": 1}, "dimensions_of_bonding": 0, "is_polar": false, "nearest_neighbours_Å": {"H–N": 1.03, "C–H": 1.08, "C–O": 1.22, "C–N": 1.34, "C–C": 1.38, "O–S": 1.44}, "neighbours": {"C1, C6, C7 and C10": "1 H at 1.08 to 1.09 Å and 2 C at 1.38 to 1.40 Å (C–C–C 117 to 121°)", "C2 and C12": "1 O at 1.22 to 1.23 Å, 1 N at 1.37 to 1.41 Å and 1 C at 1.41 to 1.48 Å", "C3": "1 H at 1.08 Å and 2 N at 1.34 Å (N–C–N 113°)", "C4": "2 C at 1.38 and 1.39 Å (123° apart) and 1 S at 1.76 Å", "C5": "3 C (2 at 1.39 and 1 at 1.48 Å)", "C8": "1 N at 1.38 Å and 2 C at 1.38 and 1.41 Å", "C9": "2 N at 1.35 and 1.37 Å and 1 C at 1.38 Å", "C11 and C13": "3 H at 1.08 to 1.09 Å and 1 N at 1.46 Å", "C14": "1 O at 1.23 Å and 2 N at 1.38 and 1.39 Å", "H1, H3, H4, H5, H7, H8, H9, H10, H11, H12 and H13": "1 C at 1.08 to 1.09 Å", "H2 and H6": "1 N at 1.03 to 1.04 Å, facing 1 O at 1.70 to 1.73 Å (N–H···O 173 to 177°)", "O1, O3 and O5": "1 C at 1.22 to 1.23 Å", "O2 and O4": "1 S at 1.44 Å", "N1": "1 H at 1.03 Å and 2 C at 1.34 and 1.38 Å (C–N–C 107°)", "N2": "2 C at 1.34 and 1.35 Å (104° apart)", "N3": "1 H at 1.04 Å, 1 C at 1.37 Å and 1 S at 1.67 Å (C–N–S 115°)", "N4 and N5": "3 C at 1.37 to 1.46 Å", "S": "2 O at 1.44 Å (117° apart), 1 N at 1.67 Å and 1 C at 1.76 Å"}, "lowest_mixture_of_other_formulas": [{"formula": "NH4CH2O2N", "space_group": "Ibam", "share_of_atoms": 0.351, "formation_energy_eV_per_atom": -0.731, "structure_is_from": "the Materials Project"}, {"formula": "C", "share_of_atoms": 0.337}, {"formula": "(NH4)2SO4", "space_group": "Pna2_1", "share_of_atoms": 0.254, "formation_energy_eV_per_atom": -0.92, "structure_is_from": "the Materials Project"}, {"formula": "N2", "space_group": "P4_2/mnm", "share_of_atoms": 0.03, "formation_energy_eV_per_atom": -0.047, "structure_is_from": "the Materials Project"}, {"formula": "(NH4)2S5", "space_group": "P2_1/c", "share_of_atoms": 0.028, "formation_energy_eV_per_atom": -0.3, "structure_is_from": "the Materials Project"}], "energy_above_that_mixture_meV_per_atom": 210}, "measured": ["Measured at 173 K: a = 8.764 Å, b = 8.764 Å, c = 11.548 Å, α = 75.95°, β = 71.82° and γ = 64.11° (Lu et al., CrystEngComm, 2008; COD 7201986). The relaxed volume is 4.7% smaller. In the measured cell, the relaxed fractional coordinates put every atom but H within 0.12 Å of its measured place, and every H within 0.32 Å. A measured place of H is often rough, above all where it was found with X-rays, which hardly see H and put it too near the atom that it is bonded to."], "notes_on_the_results": {"notes": ["DFT reaches this structure both by itself and after a learned potential has taken the relaxation's first steps. No distortion of lower symmetry was looked for, except any that an order of spins or orbitals brings, so the crystal may be unstable against one.", "The strongest bonds, judged by their lengths, form separate C₇H₈O₂N₄ and C₇H₅O₃NS groups, and the shortest contact between those is H–O at 1.70 Å. Between atoms other than H it is O–N at 2.74 Å.", "No moments survive from a start with parallel spins.", "The band gap is indirect, from the zone-boundary point k = (0, 0.5, 0) to the zone-boundary point k = (0.5, 0, 0). The least direct gap lies at the zone-boundary point k = (0, 0.5, 0). Here k is in the reciprocal axes of the conventional cell."]}, "run_times": {"relaxation_and_ground_state": ["The learned potential PET-MAD, first guess at the structure, which DFT may not use (76 atoms): 71 s on 4 vCPUs (AMD EPYC).", "r²SCAN+rVV10 single point, 2 runs (76 atoms, spin-polarised): 18 s (12 k-points) and 29 s (18 k-points) on 16 vCPUs (Intel Xeon).", "r²SCAN+rVV10 relaxation, 5 runs (76 atoms): from 16 s (18 k-points, 2 steps) to 96 s (18 k-points, 14 steps) on 16 vCPUs, summing to 4.6 min.", "r²SCAN+rVV10 single point with band energies, 2 runs (76 atoms, 18 k-points): 21 s (bands at 45 k-points) and 39 s (bands at 95 k-points) on 16 vCPUs (AMD EPYC).", "Together these used 1.8 vCPU-hours."]}}